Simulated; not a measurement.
{"formula": "LiTl2RhCl6", "space_group": "P-3m1", "property": "Bader charges", "method": {"name": "r²SCAN+rVV10, with Bader's analysis of the density", "program": "our DFT code", "known_error": "In our tests on over 100 crystals, our DFT code's and VASP's mean charges of an element differed by 0.01 e in the median, and by about 0.3 e at most, in perchlorates, where our DFT code's match a calculation with all the electrons."}, "notes": ["A Bader charge is not an oxidation state: in a salt it's usually smaller, and in an alloy it also counts how the atoms share the space.", "Our own script averages the atoms' charges, and gives any maximum of the density on a bond between two like atoms of a non-metal or metalloid to those atoms.", "The values leave out spin–orbit coupling.", "The remaining notes are on the crystal's structure and ground state.", "In our tests on compounds of Rh, Ir, Pd, Pt or Au with oxygen or a halogen, the gap in r²SCAN+rVV10 was typically 30 to 50% narrower than HSE06's, which may itself be too wide."], "values": {"mean_charges_e": {"Li": 0.9, "Tl": 0.79, "Rh": 0.98, "Cl": -0.58}, "mean_basin_volumes_Å3": {"Li": 3.4, "Tl": 30.5, "Rh": 12.9, "Cl": 26.6}}, "structure": {"cell": {"a": 6.807, "c": 5.9}, "sites": [["Li", "1a", 0, 0, 0], ["Tl", "2d", "1/3", "2/3", 0.2853], ["Rh", "1b", 0, 0, 0.5], ["Cl", "6i", 0.1624, 0.8376, 0.7303]], "relaxed_in": "r²SCAN+rVV10", "starting_structure": "a calculated one, made by putting other elements into a structure from the Materials Project or the Crystallography Open Database and relaxing it with the learned potential PET-OMat"}, "ground_state": {"method": "r²SCAN+rVV10", "program": "our DFT code", "energy_above_hull_meV_per_atom": 0, "magnetic_order": "none"}, "run_times": {"this_property": ["Our DFT code, r²SCAN+rVV10 single point with Bader charges (10 atoms, 180 k-points): 30 s on 4 vCPUs (Intel Xeon)."]}}